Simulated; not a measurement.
{"formula": "BaAu3P", "space_group": "Cmcm", "property": "plasma frequency and Fermi velocity", "method": {"name": "r²SCAN", "program": "The DFT code and BoltzTraP2 26.3.1", "known_error": "In our tests on 28 metals, its plasma frequencies missed the measured ones by 13% in the median and were mostly too high, most of all in the magnets Fe and FeSn, at 1.7 and 2.6 times the measured."}, "notes": ["BoltzTraP2 interpolated the bands from 400 irreducible k-points. The sums over the Fermi surface are at 300 K, without spin–orbit coupling. The plasma frequency is Drude's, unscreened. All electrons are taken to have one mean free path λ, which isn't calculated. Correlations that make electrons heavier are left out."], "structure": {"cell": {"a": 6.605, "b": 10.169, "c": 6.708}, "sites": [["Ba", "4c", 0, 0.236, 0.25], ["Au", "4c", 0, 0.8712, 0.25], ["Au", "8e", 0.2819, 0, 0], ["P", "4c", 0, 0.6329, 0.25]], "relaxed_in": "r²SCAN", "starting_structure": "a calculated one from the Alexandria database"}, "values": {"plasma_frequency_eV": 3.24, "rms_fermi_velocity_1e5_m_per_s": 4.7, "resistivity_times_mean_free_path_1e-16_ohm_m2": 23.2, "lowest_plasma_frequency_eV": 3.09, "highest_plasma_frequency_eV": 3.44, "resistivity_times_mean_free_path_along_best_axis_1e-16_ohm_m2": 19.8, "resistivity_times_mean_free_path_along_worst_axis_1e-16_ohm_m2": 25.6}, "ground_state": {"method": "r²SCAN", "program": "dft", "energy_above_hull_meV_per_atom": 85, "magnetic_order": "none"}, "notes_on_the_results": {"notes": ["The plasma frequency is 3.44 eV along b, 3.19 along c and 3.09 along a, with a root mean square of 3.24. On their own k-mesh, these sums have 0.41 states per eV and atom at the Fermi level.", "The resistivity times λ is 19.8 × 10⁻¹⁶ Ω m² along b, 25.3 along c and 25.6 along a, with a harmonic mean of 23.2."]}, "run_times": {"this_property": ["r²SCAN single point with band energies, 5 runs (10 atoms, 192 k-points): from 10 s (bands at 69 k-points) to 17 s (bands at 320 k-points) on 16 vCPUs (AMD EPYC), summing to 73 s.", "BoltzTraP2, band interpolation and Boltzmann transport, 3 runs (10 atoms, 4 bands): from 4 s (69 irreducible k-points) to 5 s (400 irreducible k-points) on 4 vCPUs (AMD EPYC), summing to 13 s.", "Together these used 20 vCPU-minutes."]}}